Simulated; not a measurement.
{"material": "amorphous Si₅₆N₄₄ at 2.608 g/cm³", "family": "covalent amorphous films", "design": {"base": "Si", "second": "N", "second_percent": 44, "third": null, "third_percent": 0, "fourth": null, "fourth_percent": 0, "packing": 93}, "nominal_atomic_percent": {"N": 44.0, "Si": 56.0}, "method": "One cell of this glass, which learned potentials quenched from the melt and DFT then relaxed. One cell's values scatter about the glass's. Springs hindered gas molecules from forming while it was hot, and where there is Si they also hinder any O from bonding to C or H. The density is an input. So fast a quench leaves far more dangling bonds than a real film has, and the composition may really crystallise or unmix. VASP then calculated the cells in r²SCAN+rVV10 at one k-point, without spin. A learned potential proposes how the ions follow a strain or a field, and directions in which it slides are pinned. That can leave one cell's modulus a fifth too high. The moduli are Voigt's averages, an upper bound. Neighbours are counted within 0.4 Å of the sum of their covalent radii but not across four-membered rings, and their means are over the atoms other than hydrogen. The mean bond length averages each kind of bond's median, and leaves out bonds to hydrogen. The formation energy is from the elements' crystals and molecules, with no correction. The electrons' responses are plain r²SCAN's. The spectrum is of independent electrons on a finer mesh, with the empty bands raised by HSE06's shift. The index is at 633 nm, from ε∞ in a finite field, with that spectrum's dispersion.", "check_against_measurements": {"summary": "Against measurements on deposited films, at their measured densities, this method's mean error, and its root-mean-square error in a change, were: Young's modulus 15% high and 31% (9 cases, and 4 with no value); index 31% high and 76% (10 cases, and 7 with no value); dielectric constant κ 4% low and 23% (13 cases, and 1 with no value). Over amorphous materials of all sorts, they were 1% high and 2% for 50 bond lengths, and 1% high and 13% for 53 coordination numbers. The index did no better than predicting no change. No formation energy or thermal conductivity was compared.", "properties": {"Young's modulus": {"bar": "missed, with an error in a change of 31%, against a bar of 22% and 143% for predicting no change", "least_change_taken_as_resolved": "37%"}, "dielectric constant κ": {"bar": "missed, with an error in a change of 23%, against a bar of 15% and 40% for predicting no change", "least_change_taken_as_resolved": "27%"}, "mean bond length": {"bar": "missed, with an error in a change of 2.7% among films, against a bar of 2% and 22% for predicting no change", "least_change_taken_as_resolved": "4%"}, "mean coordination number": {"bar": "missed, with an error in a change of 13% (15% among films), against a bar of 10% and 69% for predicting no change", "least_change_taken_as_resolved": "17%"}}, "failed": {"refractive index": "an error in a change of 76%, against a bar of 3.5% and 18% for predicting no change"}}, "atoms_in_the_cell": {"N": 44, "Si": 56}, "density_g_per_cm3": 2.608, "youngs_modulus_gpa": 185.224, "mean_coordination": 3.56, "mean_bond_length_angstrom": 1.918, "formation_energy_ev_per_atom": -0.698, "pressure_gpa": -3.889, "static_dielectric_constant": 10.615, "refractive_index": 2.818, "bulk_modulus_gpa": 116.981, "shear_modulus_gpa": 74.923, "electronic_dielectric_constant": 6.776, "hse06_gap_between_levels_at_gamma_ev": 1.503, "failures": [], "structure_from_the_learned_potential": {"cubic_cell_side_angstrom": 11.17, "positions_angstrom": {"N": [[6.946, 9.729, 7.92], [2.941, 7.59, 7.186], [3.168, 0.152, 2.118], [1.394, 9.676, 8.223], [7.91, 7.58, 6.513], [5.647, 6.521, 7.985], [10.548, 2.295, 9.875], [3.25, 3.098, 1.973], [7.984, 9.141, 2.933], [2.891, 9.93, 5.51], [5.969, 11.034, 2.383], [6.727, 9.647, 5.045], [9.768, 9.361, 7.948], [0.637, 10.301, 3.822], [5.443, 4.192, 0.519], [8.505, 0.196, 6.389], [2.719, 0.81, 7.091], [4.152, 9.863, 8.069], [0.004, 7.784, 9.885], [4.176, 9.685, 0.568], [3.412, 4.317, 4.455], [4.126, 5.933, 2.185], [2.187, 1.578, 4.383], [6.906, 6.065, 2.193], [10.206, 9.365, 1.32], [1.551, 5.656, 2.671], [5.962, 5.962, 5.063], [3.02, 8.055, 9.916], [5.527, 6.929, 10.923], [7.229, 4.915, 9.646], [5.454, 0.465, 6.485], [10.508, 7.371, 3.269], [0.007, 10.66, 10.207], [4.849, 1.354, 0.151], [3.525, 7.104, 4.612], [2.583, 8.241, 2.207], [5.469, 8.185, 3.053], [8.055, 7.527, 9.374], [9.433, 6.583, 0.539], [1.02, 7.733, 5.029], [7.643, 4.751, 6.904], [0.256, 0.0, 6.288], [9.855, 5.617, 8.745], [9.64, 9.173, 5.162]], "Si": [[5.855, 0.98, 9.816], [1.598, 11.099, 5.036], [1.653, 6.998, 10.304], [7.39, 0.879, 2.111], [2.604, 9.78, 1.407], [11.103, 9.319, 9.072], [3.921, 6.164, 7.531], [2.115, 5.116, 8.932], [9.006, 10.279, 2.269], [11.165, 4.763, 7.841], [10.615, 0.384, 3.342], [4.244, 5.666, 5.261], [8.048, 8.411, 4.852], [5.609, 9.877, 9.01], [4.626, 8.444, 10.613], [0.563, 6.299, 4.016], [8.966, 1.845, 6.426], [9.931, 2.802, 8.337], [9.891, 10.284, 6.446], [4.185, 2.966, 0.434], [6.795, 6.258, 6.583], [0.642, 1.117, 9.723], [0.37, 10.31, 0.674], [2.353, 3.165, 5.311], [9.891, 2.308, 0.33], [6.548, 6.521, 9.519], [0.426, 1.287, 1.46], [3.922, 7.497, 3.006], [1.527, 6.994, 1.476], [6.884, 10.632, 6.409], [2.435, 1.631, 2.617], [3.916, 10.803, 6.67], [6.387, 9.621, 3.322], [3.056, 4.685, 2.782], [7.101, 3.997, 11.125], [5.52, 1.991, 7.426], [1.245, 0.164, 7.703], [2.587, 8.144, 5.585], [10.458, 7.646, 1.543], [8.454, 4.577, 8.457], [9.637, 6.858, 9.952], [2.562, 2.944, 9.761], [8.198, 8.52, 7.96], [7.67, 1.748, 11.154], [7.719, 2.681, 3.688], [11.027, 8.742, 4.283], [7.152, 3.236, 6.166], [0.219, 4.39, 5.426], [2.847, 8.804, 8.384], [8.321, 5.477, 1.381], [5.491, 5.814, 1.156], [4.671, 0.021, 1.269], [3.22, 2.463, 7.477], [10.115, 2.533, 4.425], [9.38, 3.702, 2.38], [6.656, 6.927, 3.693]]}}, "structure_relaxed_by_dft": {"cubic_cell_side_angstrom": 11.17, "positions_angstrom": {"N": [[6.949, 9.722, 7.915], [2.946, 7.574, 7.179], [3.166, 0.159, 2.118], [1.407, 9.67, 8.219], [7.922, 7.586, 6.496], [5.654, 6.508, 7.972], [10.481, 2.24, 9.89], [3.235, 3.113, 1.963], [8.015, 9.147, 2.987], [2.899, 9.923, 5.504], [5.98, 11.015, 2.35], [6.713, 9.653, 5.042], [9.774, 9.355, 7.95], [0.653, 10.317, 3.843], [5.422, 4.2, 0.499], [8.505, 0.187, 6.411], [2.724, 0.803, 7.085], [4.159, 9.848, 8.052], [0.014, 7.779, 9.877], [4.165, 9.703, 0.548], [3.404, 4.322, 4.449], [4.128, 5.936, 2.195], [2.194, 1.59, 4.385], [6.891, 6.074, 2.164], [10.223, 9.389, 1.328], [1.539, 5.678, 2.666], [5.96, 5.964, 5.052], [3.022, 8.047, 9.908], [5.516, 6.941, 10.917], [7.234, 4.933, 9.658], [5.459, 0.478, 6.476], [10.496, 7.384, 3.281], [0.022, 10.658, 10.195], [4.834, 1.367, 0.137], [3.532, 7.103, 4.603], [2.593, 8.241, 2.185], [5.477, 8.178, 3.053], [8.053, 7.529, 9.37], [9.438, 6.611, 0.543], [1.03, 7.735, 5.02], [7.662, 4.772, 6.908], [0.27, 0.001, 6.31], [9.859, 5.62, 8.759], [9.653, 9.188, 5.171]], "Si": [[5.856, 0.977, 9.824], [1.616, 11.109, 5.058], [1.654, 6.984, 10.29], [7.411, 0.836, 2.114], [2.605, 9.783, 1.403], [11.115, 9.306, 9.061], [3.926, 6.157, 7.538], [2.083, 5.114, 8.906], [9.029, 10.289, 2.304], [11.146, 4.756, 7.825], [10.641, 0.383, 3.338], [4.236, 5.664, 5.26], [8.067, 8.427, 4.839], [5.61, 9.885, 8.994], [4.61, 8.447, 10.609], [0.551, 6.309, 4.021], [8.971, 1.831, 6.454], [9.925, 2.799, 8.349], [9.909, 10.286, 6.458], [4.153, 2.979, 0.412], [6.806, 6.271, 6.568], [0.652, 1.123, 9.775], [0.389, 10.302, 0.663], [2.354, 3.168, 5.306], [9.854, 2.251, 0.353], [6.543, 6.542, 9.516], [0.448, 1.295, 1.439], [3.926, 7.501, 2.999], [1.522, 7.007, 1.469], [6.88, 10.63, 6.405], [2.425, 1.64, 2.615], [3.925, 10.796, 6.656], [6.396, 9.614, 3.318], [3.04, 4.702, 2.77], [7.08, 4.005, 11.121], [5.52, 1.982, 7.446], [1.253, 0.169, 7.729], [2.597, 8.14, 5.578], [10.467, 7.671, 1.555], [8.452, 4.585, 8.466], [9.636, 6.869, 9.951], [2.554, 2.945, 9.739], [8.201, 8.516, 7.954], [7.617, 1.757, 11.165], [7.743, 2.603, 3.767], [11.036, 8.758, 4.292], [7.168, 3.238, 6.21], [0.212, 4.382, 5.414], [2.852, 8.795, 8.37], [8.334, 5.514, 1.392], [5.467, 5.824, 1.144], [4.663, 0.03, 1.257], [3.219, 2.46, 7.464], [10.141, 2.453, 4.455], [9.254, 3.672, 2.365], [6.652, 6.91, 3.689]]}}, "run_times": ["melt and quenches on learned NEPs in LAMMPS, and an anneal on PET-MAD-S 1.6, 6 runs (100 atoms): 4,778 to 4,847 s each on 4 vCPUs (AMD EPYC).", "r²SCAN+rVV10 relaxation in VASP, 6 runs (100 atoms): 322 to 794 s each on 16 vCPUs (AMD EPYC, Intel Xeon).", "r²SCAN response to a field in VASP, 4 runs (100 atoms): 1,231 to 2,166 s each on 16 vCPUs (AMD EPYC).", "r²SCAN+rVV10 force constants in VASP, 4 runs (100 atoms): 595 to 684 s each on 16 vCPUs (AMD EPYC).", "r²SCAN+rVV10 elastic constants in VASP, 6 runs (100 atoms): 564 to 804 s each on 16 vCPUs (AMD EPYC, Intel Xeon).", "HSE06 levels in VASP, 4 runs (100 atoms): 92 to 144 s each on 16 vCPUs (AMD EPYC).", "r²SCAN optical spectrum in VASP, 4 runs (100 atoms): 347 to 556 s each on 16 vCPUs (AMD EPYC).", "r²SCAN response to a field in VASP (again, by damped steps, as the Born charges had missed their sum rule) (100 atoms): 2,436 s on 16 vCPUs (Intel Xeon)."]}